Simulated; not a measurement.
{"formula": "BaIrAl3", "space_group": "Imma", "property": "optical response and colour of a metal", "method": {"name": "r²SCAN", "program": "dft", "known_error": "In our tests on 21 metals, its reflectance near 633 nm missed the measured one by 4 percentage points in the median, but by 19 to 28 in copper, TiN and AuAl₂, and in an earlier test by 38 in VN."}, "notes": ["The spectrum is that of independent particles, without local fields or spin–orbit coupling. The free electrons' damping isn't calculated, but taken as 0.1 eV. The transitions between bands are smeared by 0.1 eV, and their lifetimes, which would smooth peaks and dips, are left out.", "A reflectance is a flat surface's at normal incidence, and the colour is that of its mirror reflection in daylight. They and ε are means over polarisations. The film is free-standing and has that mean ε, and the sunlight is AM1.5G. The sphere is far smaller than the wavelength, and a value for a range is a mean over photon energy.", "The lowest plasmon is taken as the first energy at which ε₁ rises through zero with an ε₂ under 2, or under 5 if that zero is sharp. The strongest peak of energy loss can lie far higher. Over 8 eV ε₁ often grazes zero, so the plasmon can be many eV wide, and another zero could have counted. Its energy hasn't been tested against measurement."], "values": {"unscreened_plasma_energy_of_free_electrons_eV": 1.76, "least_unscreened_plasma_energy_over_polarisations_eV": 1.67, "polarisation_of_plasmon_and_onset": "along c", "lowest_plasmon_eV": 12.43, "interband_onset_eV": null, "reflectance_percent": {"450 nm": 50, "550 nm": 48, "633 nm": 48, "650 nm": 48}, "permittivity_at_633_nm": {"ε1": 8.6, "ε2": 18}, "interband_ε2": {"0.5 eV": 19, "0.75 eV": 16, "1 eV": 17, "1.25 eV": 22, "1.5 eV": 18, "2 eV": 18, "3 eV": 16, "5 eV": 7.1}, "colour_CIELAB": {"L*": 75, "a*": -1, "b*": -2, "C*": 2}, "sunlight_absorbed_by_an_opaque_piece_percent": 52, "daylight_through_a_10_nm_film_percent": 23, "width_of_hyperbolic_range_eV": 0.0, "absorption_of_a_small_sphere_in_water_um2_per_um3": {"400 to 700 nm": 12, "700 to 1350 nm": 4.1}, "mean_interband_ε2_from_800_to_2500_nm": 18}, "structure": {"cell": {"a": 6.353, "b": 9.743, "c": 7.187}, "sites": [["Ba", "4e", 0, 0.25, 0.4029], ["Ir", "4a", 0, 0, 0], ["Al", "4e", 0, 0.25, 0.9157], ["Al", "8g", 0.25, 0.5525, 0.25]], "relaxed_in": "r²SCAN", "starting_structure": "a calculated one from the Open Quantum Materials Database"}, "ground_state": {"method": "r²SCAN", "program": "dft", "energy_above_hull_meV_per_atom": 6, "magnetic_order": "none"}, "notes_on_the_results": {"notes": ["The free electrons' plasma energy is 1.76 eV (1.7 along a, 1.7 along b and 1.9 along c). The plasmon is given for light polarised along c, where the crystal conducts best. That polarisation's ε₁ first rises through zero at 0.28 eV, but with an ε₂ of 43 that is too damped to count as a plasmon. The lowest zero that is sharp, or has little loss, is the plasmon at 12.43 eV.", "Up to 8 eV, the mean ε₂ of the transitions between bands has local peaks of 22 at 1.2 eV and 20 at 2.4 eV. For light polarised along c, the ε₂ of the transitions between bands is already over 1 at 0.3 eV, the lowest energy that is looked at, so no onset is given. A clear window, in which it stays under 1 just above the plasmon, is looked for only where the plasmon lies under 5 eV.", "At 633 nm, by axis, ε is 13 + 12i along a, 13 + 18i along b and 0.58 + 24i along c. Depending on the polarisation, it reflects 41% along a, 47% along b and 56% along c, a contrast of 15 points.", "The absorption of a small sphere of it in water has no strong, clear peak between 0.5 and 5 eV, but rises to 72 μm² per μm³ by 5 eV. The sphere's plasmon needs ε₁ near −3.5 and a small ε₂.", "From 2.41 eV to 4.57 eV, ε₁ is negative for one polarisation and positive for another. But to count as hyperbolic it has to be larger in size than ε₂ in both, and no such range is 0.05 eV wide. Within that stretch it comes nearest at 3.16 eV, where ε is 3.1 + 13i along a, −5.7 + 18i along b and −0.43 + 14i along c."]}, "run_times": {"this_property": ["r²SCAN single point with independent-particle optics (10 atoms, 288 k-points, 83 empty bands, k·p interpolation between the k-points): 24 min on 4 vCPUs (AMD EPYC)."]}}